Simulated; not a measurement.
{"formula": "C16H12FNO2S", "space_group": "P-1", "property": "orbital make-up of the electronic states", "method": {"name": "r²SCAN+rVV10, with Löwdin's projections of the states", "program": "our DFT code", "known_error": "In our tests on 61 crystals, our DFT code and VASP agreed within 0.05 eV on a centre and 1 point on a share nine times in ten, but another choice of orbitals often changes a share by 10 to 60% of itself, and typically moves a centre by 0.1 eV, or by 0.3 for an early metal's d and 0.7 for a metal's p."}, "notes": ["Our DFT code projects the states on free atoms' orbitals, made orthogonal by Löwdin's method, and our own script averages over energy, so counts and shares are approximate.", "A shell's centre is the mean energy of the middle 80% of its filled states, over all its element's atoms, and its marks are the means around their 10% and 90% points. Its count includes its share of the bonds, so a formally empty shell has one too.", "Energies are from the valence-band top, and states are counted down to −12 eV. A shell may have gaps between its marks, so its centre is a mean and needn't be a level. Weight in a distant band can pull a mark far out, and the centre too.", "The shares of the highest filled and the lowest empty state are means over any states that are degenerate with them. Those within 0.3 eV can differ, since a flatter band nearby can outweigh that state.", "The rest of the states lies in shells that aren't named, such as most elements' outer s, or in no orbital, as between the atoms.", "The remaining notes are on the crystal's structure and ground state.", "In a crystal of molecules, the gap in r²SCAN+rVV10 was typically 35 to 45% narrower than by G₀W₀ in our tests."], "caution": "Some of these results are doubtful; see the notes after them.", "structure": {"cell": {"a": 6.202, "b": 7.443, "c": 14.85, "alpha": 95.99, "beta": 100.02, "gamma": 105.55}, "sites": [["C", "2i", 0.0056, 0.3412, 0.186], ["C", "2i", 0.0188, 0.7701, 0.5724], ["C", "2i", 0.0134, 0.2087, 0.1023], ["C", "2i", 0.0823, 0.0432, 0.1145], ["C", "2i", 0.0736, 0.307, 0.2824], ["C", "2i", 0.0873, 0.7466, 0.6632], ["C", "2i", 0.1605, 0.2737, 0.631], ["C", "2i", 0.2128, 0.7847, 0.8748], ["C", "2i", 0.2119, 0.2583, 0.4672], ["C", "2i", 0.2333, 0.2588, 0.7231], ["C", "2i", 0.2848, 0.2375, 0.5645], ["C", "2i", 0.3042, 0.3356, 0.321], ["C", "2i", 0.372, 0.3111, 0.4117], ["C", "2i", 0.4326, 0.2089, 0.751], ["C", "2i", 0.444, 0.8301, 0.3145], ["C", "2i", 0.4825, 0.184, 0.5934], ["H", "2i", 0.0541, 0.4874, 0.1746], ["H", "2i", 0.0616, 0.2741, 0.044], ["H", "2i", 0.0092, 0.3191, 0.6111], ["H", "2i", 0.1475, 0.8167, 0.5323], ["H", "2i", 0.1355, 0.2872, 0.7739], ["H", "2i", 0.2679, 0.7715, 0.6919], ["H", "2i", 0.3136, 0.9052, 0.8502], ["H", "2i", 0.2912, 0.8729, 0.2936], ["H", "2i", 0.4321, 0.3828, 0.2805], ["H", "2i", 0.4214, 0.8491, 0.4571], ["H", "2i", 0.447, 0.6594, 0.5592], ["H", "2i", 0.4934, 0.2025, 0.8232], ["O", "2i", 0.2394, 0.5269, 0.9786], ["O", "2i", 0.4366, 0.1777, 0.9878], ["N", "2i", 0.1443, 0.9118, 0.1239], ["S", "2i", 0.3804, 0.6846, 0.9491], ["F", "2i", 0.4948, 0.6004, 0.8739]], "relaxed_in": "r²SCAN+rVV10", "starting_structure": "a measured one from the Crystallography Open Database"}, "values": {"filled_shells": {"C 2p": {"electrons_per_atom": 2.8, "centre_eV": -4.64, "lower_mark_eV": -9.4, "upper_mark_eV": -1.0}, "H 1s": {"electrons_per_atom": 0.7, "centre_eV": -5.83, "lower_mark_eV": -9.8, "upper_mark_eV": -2.8}, "O 2p": {"electrons_per_atom": 4.7, "centre_eV": -4.43, "lower_mark_eV": -7.9, "upper_mark_eV": -2.8}, "N 2p": {"electrons_per_atom": 3.5, "centre_eV": -3.42, "lower_mark_eV": -4.7, "upper_mark_eV": -2.3}, "S 3p": {"electrons_per_atom": 1.4, "centre_eV": -7.93, "lower_mark_eV": -10.5, "upper_mark_eV": -4.5}, "F 2p": {"electrons_per_atom": 5.2, "centre_eV": -6.7, "lower_mark_eV": -10.1, "upper_mark_eV": -4.3}}, "shares_within_0.3_eV_of_the_valence_band_top_percent": {"C 2p": 98, "H 1s": 1, "the rest": 1}, "shares_within_0.3_eV_of_the_conduction_band_bottom_percent": {"C 2p": 91, "H 1s": 2, "N 2p": 1, "the rest": 5}, "shares_of_the_highest_filled_state_percent": {"C 2p": 98, "H 1s": 1, "the rest": 1}, "shares_of_the_lowest_empty_state_percent": {"C 2p": 89, "H 1s": 3, "N 2p": 2, "the rest": 6}}, "ground_state": {"method": "r²SCAN+rVV10", "program": "our DFT code", "energy_above_hull_meV_per_atom": 281, "magnetic_order": "none"}, "notes_on_the_results": {"notes": ["What a shell has below the lowest energy that is counted, as in the 2s bands of N, O and F, is left out, so its count can be short. That limit may run through a band here, so the marks and centres of S 3p and F 2p may depend on it.", "The remaining notes are on the crystal's structure and ground state.", "Its volume ends 8% smaller than in the measured structure from which it began. The calculation leaves out thermal and zero-point expansion."]}, "run_times": {"this_property": ["Our DFT code, r²SCAN+rVV10 single point with density of states (66 atoms, 60 k-points, 320-point k-mesh for the density of states): 8.1 min on 16 vCPUs (Intel Xeon)."]}}